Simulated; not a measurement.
{"formula": "EuIrP", "space_group": "P2_13", "property": "shifts of the vibrations at Γ with pressure", "method": {"name": "harmonic modes at Γ, from force constants by displacements in r²SCAN, in cells with 2% less and more volume, with the shape and atoms relaxed, in the same magnetic order", "program": "The DFT code, with our own scripts for the modes and their slopes", "known_error": "In our only test on a metal, Sb, the slope was nearly twice the measured one, while in 14 insulators without moments, half of 62 measured slopes, all under 10 cm⁻¹ per GPa, were met within 0.4."}, "notes": ["A Grüneisen parameter is −d ln ν/d ln V, and a slope is that times the frequency over the bulk modulus, both at zero pressure and 0 K.", "In our tests, two codes' Grüneisen parameters differed by up to 0.15 for lines above 170 cm⁻¹, and mostly by up to 0.4 for those from 90 to 150, and none under 90 was compared. For a line near 90 cm⁻¹ that pressure softens fast, they were −5.9 and −4.4.", "In our tests on 20 non-magnetic metals in r²SCAN, 1.5 times the k-points along each axis changed the highest line's Grüneisen parameter by 3% or less in 18, and by 10 and 14% in the other two.", "The k-points can move a metal's low modes far: in our tests a denser mesh raised one by half in one metal, and made a large imaginary one real in another.", "The values leave out spin–orbit coupling.", "The remaining notes are on the crystal's structure and ground state.", "r²SCAN puts Eu's filled 4f levels too high, which narrows the gap of a compound of divalent Eu or closes it, and its volume can be 5% too small. It also binds trivalent Eu too weakly, by about 0.6 eV for each Eu atom beyond its usual error, in our test against measurement.", "r²SCAN can choose the wrong magnetic order in a metal."], "caution": "Some of these results are doubtful; see the notes after them.", "values": {"highest_mode_slope_cm-1_per_GPa": 5.2, "highest_mode_gruneisen_parameter": 1.42, "least_gruneisen_parameter_of_modes_from_50_cm-1": 0.2, "modes": [{"frequency_cm-1": 68, "symmetry": "A", "allowed_in": "Raman", "gruneisen_parameter": 1.5, "slope_cm-1_per_GPa": 0.9, "kinetic_energy_and_motion": "Eu 73%, Ir 26%"}, {"frequency_cm-1": 69, "symmetry": "E", "allowed_in": "Raman", "gruneisen_parameter": 0.2, "slope_cm-1_per_GPa": 0.1, "kinetic_energy_and_motion": "Ir 57%, Eu 34%"}, {"frequency_cm-1": 93, "symmetry": "T", "allowed_in": "Raman and infrared", "gruneisen_parameter": 1.9, "slope_cm-1_per_GPa": 1.5, "kinetic_energy_and_motion": "Eu 48%, Ir 47%"}, {"frequency_cm-1": 96, "symmetry": "A", "allowed_in": "Raman", "gruneisen_parameter": 1.3, "slope_cm-1_per_GPa": 1.1, "kinetic_energy_and_motion": "Ir 74%, Eu 25%"}, {"frequency_cm-1": 98, "symmetry": "T", "allowed_in": "Raman and infrared", "gruneisen_parameter": 1.4, "slope_cm-1_per_GPa": 1.2, "kinetic_energy_and_motion": "Eu 95%"}, {"frequency_cm-1": 100, "symmetry": "E", "allowed_in": "Raman", "gruneisen_parameter": 1.9, "slope_cm-1_per_GPa": 1.7, "kinetic_energy_and_motion": "Eu 66%, Ir 31%"}, {"frequency_cm-1": 101, "symmetry": "T", "allowed_in": "Raman and infrared", "gruneisen_parameter": 1.1, "slope_cm-1_per_GPa": 1.0, "kinetic_energy_and_motion": "Eu 80%, Ir 20%"}, {"frequency_cm-1": 114, "symmetry": "T", "allowed_in": "Raman and infrared", "gruneisen_parameter": 1.3, "slope_cm-1_per_GPa": 1.2, "kinetic_energy_and_motion": "Ir 68%, Eu 31%"}, {"frequency_cm-1": 147, "symmetry": "T", "allowed_in": "Raman and infrared", "gruneisen_parameter": 1.5, "slope_cm-1_per_GPa": 1.9, "kinetic_energy_and_motion": "Ir 92%"}, {"frequency_cm-1": 221, "symmetry": "A", "allowed_in": "Raman", "gruneisen_parameter": 0.78, "slope_cm-1_per_GPa": 1.5, "kinetic_energy_and_motion": "P 98%"}, {"frequency_cm-1": 243, "symmetry": "T", "allowed_in": "Raman and infrared", "gruneisen_parameter": 0.93, "slope_cm-1_per_GPa": 1.9, "kinetic_energy_and_motion": "P 93%"}, {"frequency_cm-1": 398, "symmetry": "E", "allowed_in": "Raman", "gruneisen_parameter": 1.7, "slope_cm-1_per_GPa": 5.8, "kinetic_energy_and_motion": "P 88%; stretches Ir–P"}, {"frequency_cm-1": 403, "symmetry": "T", "allowed_in": "Raman and infrared", "gruneisen_parameter": 1.62, "slope_cm-1_per_GPa": 5.6, "kinetic_energy_and_motion": "P 89%; stretches Ir–P"}, {"frequency_cm-1": 425, "symmetry": "T", "allowed_in": "Raman and infrared", "gruneisen_parameter": 1.42, "slope_cm-1_per_GPa": 5.2, "kinetic_energy_and_motion": "P 98%; stretches Ir–P"}], "bulk_modulus_GPa": 117}, "structure": {"cell": {"a": 6.252}, "sites": [["Eu", "4a", 0.1114, 0.1114, 0.1114], ["Ir", "4a", 0.4147, 0.4147, 0.4147], ["P", "4a", 0.8323, 0.8323, 0.8323]], "relaxed_in": "r²SCAN", "starting_structure": "a calculated one from the Materials Project"}, "ground_state": {"method": "r²SCAN", "program": "dft", "energy_above_hull_meV_per_atom": 0, "magnetic_order": "ferromagnetic", "kind_of_order_is_decided_in_this_method": false}, "notes_on_the_results": {"notes": ["If it's really a metal, free electrons largely hide the infrared lines.", "A separate calculation of its harmonic spectrum, by frozen waves, found no imaginary mode at its own wavevectors.", "The remaining notes are on the crystal's structure and ground state.", "The magnetic order is undecided, since the lowest states are too close to rank with confidence.", "Spin–orbit coupling takes the ground state's density of states at the Fermi level from 0.80 to 1.07 per eV per atom. So large a change may come from a sharp peak, and is then unreliable."]}, "run_times": {"this_property": ["r²SCAN relaxation in a fixed cell, 3 runs (12 atoms, 432 k-points, spin-polarised): from 33 s (2 steps) to 66 s (4 steps) on 16 vCPUs (AMD EPYC), summing to 2.7 min.", "r²SCAN finite-difference Γ-point phonons with their ground state, 3 runs (12 atoms, 432 k-points, spin-polarised): 17 to 22 min each on 16 vCPUs (Intel Xeon), summing to 61 min.", "Together these used 17 vCPU-hours."]}}